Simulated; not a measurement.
{"formula": "Cs2Cd3Te4", "space_group": "Ibam", "property": "Bader charges", "method": {"name": "r²SCAN+rVV10, with Bader's analysis of the density", "program": "our DFT code", "known_error": "In our tests on over 100 crystals, our DFT code's and VASP's mean charges of an element differed by 0.01 e in the median, and by about 0.3 e at most, in perchlorates, where our DFT code's match a calculation with all the electrons."}, "notes": ["A Bader charge is not an oxidation state: in a salt it's usually smaller, and in an alloy it also counts how the atoms share the space.", "Our own script averages the atoms' charges, and gives any maximum of the density on a bond between two like atoms of a non-metal or metalloid to those atoms.", "The values leave out spin–orbit coupling.", "The remaining notes are on the crystal's structure and ground state.", "The gap in r²SCAN+rVV10 is typically 20 to 30% too narrow, by our tests.", "With spin–orbit coupling a gap in r²SCAN+rVV10 is usually too narrow, so it needn't be nearer the real one than the gap without."], "caution": "The crystal's structure or ground state is in some doubt; see the notes after the results.", "structure": {"cell": {"a": 6.716, "b": 13.124, "c": 15.493}, "sites": [["Cs", "8j", 0.2309, 0.3779, 0], ["Cd", "4a", 0, 0, 0.25], ["Cd", "8g", 0, 0.2719, 0.25], ["Te", "16k", 0.2267, 0.8699, 0.3595]], "relaxed_in": "r²SCAN+rVV10", "starting_structure": "a measured one from the Crystallography Open Database"}, "values": {"mean_charges_e": {"Cs": 0.79, "Cd": 0.58, "Te": -0.83}, "mean_basin_volumes_Å3": {"Cs": 40.1, "Cd": 23.6, "Te": 47.6}}, "ground_state": {"method": "r²SCAN+rVV10", "program": "our DFT code", "energy_above_hull_meV_per_atom": 0, "magnetic_order": "none"}, "notes_on_the_results": {"notes": ["The remaining notes are on the crystal's structure and ground state.", "The ground state's band edges weren't searched for again with spin–orbit coupling, so its gap with that may be too wide."]}, "run_times": {"this_property": ["Our DFT code, r²SCAN+rVV10 single point with Bader charges (18 atoms, 72 k-points): 24 s on 16 vCPUs (AMD EPYC)."]}}